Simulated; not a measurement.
{"formula": "ZrVCo", "space_group": "Amm2", "property": "magnetic ground state among collinear orders", "method": {"name": "r²SCAN", "program": "dft", "known_error": "On metals of V to Ni other than oxides and halides in our tests, it told rightly whether a magnet has a net moment or is an antiferromagnet in 82 of 96, made strong magnets' net moments 14% too large on average, and gave moments to 13 of 22 that have no magnetic order. Its competing phases and elements may have used any of our builds. Put on one zero, their energies agreed within 0.13 meV per atom in nine of ten, but about one magnetic run in fifty ended in another state."}, "notes": ["The moments are spins alone, and a site's is that within a sphere whose radius is about 0.4 of its atom's shortest bond.", "A label such as V1 counts that element's sites, in the structure's order.", "r²SCAN puts the magnetic metals Cr, Fe and Co too low in energy beside many of their compounds, so one that has been made can seem unstable, most of all where that element is among its competing phases.", "Plain r²SCAN's moments in the antiferromagnetic metals that we tested were about right where the measured ones are large, but 1 to 2 μB too high where those are about 2 μB or less. Plain r²SCAN also gives moments, small or large, to many metals that have no magnetic order."], "caution": "Some of these results are doubtful; see the notes after them.", "values": {"magnetic_order": "antiferromagnetic", "kind_of_order_is_decided_in_this_method": true, "net_moment_μB_per_formula_unit": 0.0, "site_moments_μB": {"V1": [0.1, -0.1], "V2": [0.3, -0.3, 0.09, -0.09], "Co1": [0.3, -0.3], "Co2": [0.7, -0.7], "Co3": [0.82, -0.82, 0.63, -0.63]}, "list_of_orders": [{"order": "spins opposed in all of the Co2–Co3 pairs at 2.49 Å, all of the Co3–Co3 pairs at 2.58 Å and half of the Co2–Co3 pairs at 2.59 Å (no moment on V and 0.2 to 0.8 μB on only 3/4 of the Co)", "energy_meV_per_magnetic_atom": -2.7}, {"order": "the ground state's order (spins opposed in half of the Co2–Co3 pairs at 2.49 Å, none of the Co3–Co3 pairs at 2.58 Å and none of the Co2–Co3 pairs at 2.59 Å)", "energy_meV_per_magnetic_atom": -2.3}, {"order": "spins opposed in all of the Co2–Co3 pairs at 2.49 Å, none of the Co3–Co3 pairs at 2.58 Å and none of the Co2–Co3 pairs at 2.59 Å (0.1 μB on V and 0.5 to 0.8 μB on only 3/4 of the Co)", "energy_meV_per_magnetic_atom": -1.9}, {"order": "spins opposed in all of the Co2–Co3 pairs at 2.49 Å, none of the Co3–Co3 pairs at 2.58 Å and all of the Co2–Co3 pairs at 2.59 Å (no moment on V and 0.3 to 0.6 μB on only 3/4 of the Co)", "energy_meV_per_magnetic_atom": 0}]}, "structure": {"cell": {"a": 8.005, "b": 5.104, "c": 8.799}, "sites": [["Zr", "4c", 0.1964, 0, 0], ["Zr", "4c", 0.3221, 0, 0.3307], ["V", "4c", 0.2636, 0, 0.6633], ["V", "4d", 0, 0.2461, 0.2571], ["Co", "2a", 0, 0, 0.5032], ["Co", "2b", 0.5, 0, 0.8369], ["Co", "4e", 0.5, 0.2459, 0.08]], "relaxed_in": "r²SCAN", "starting_structure": "a calculated one from the Materials Project"}, "ground_state": {"method": "r²SCAN", "program": "dft", "energy_above_hull_meV_per_atom": 61}, "notes_on_the_results": {"notes": ["By their coarse meshes of k-points, the list's energies can be several meV off.", "Learned potentials relaxed some other structures of this formula and put them higher, and DFT didn't calculate them, so one may still be lower.", "Spins are opposed in half of the Co2–Co3 pairs at 2.48 Å and in all of the Co3–Co3 pairs at 2.51 Å. The spins form (011) layers 2.2 Å apart, two up and two down. DFT often gives a metal weak moments that the real one lacks, so this one's may not be real.", "This is the lowest state found from 11 collinear starts. The list's distances and energies, per magnetic atom, are from rougher runs with fewer k-points, on the structure relaxed from parallel spins. With the two compared states relaxed and with the full k-points, this state lies 3.4 meV per magnetic atom below the state that parallel spins led to. The order that is lowest in the list has no final run to set against this one, so the pattern of the opposed spins is in doubt. Some spins of a parallel start turned over by themselves, so there is no relaxed parallel state to compare with. The list leaves out further states, from −0.6 up. The atoms that count as magnetic here are 3/4 of the Co.", "In its magnetic order, a distortion strains the crystal by up to 0.2%, which is averaged out in the structure that is given."]}}